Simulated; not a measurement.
{"step": "Ti(HN(CH3)2)(N(CH3)2)(NH2)* → Ti(N(CH3)2)(NH2)* + HN(CH3)2*", "face": "TiN(100)", "about": "Part of a network of reactions for the thermal atomic layer deposition of TiN on itself. The slab was cut from the crystal at rev-vdW-DF2's lattice (a = 4.230 Å), and is 6.4 Å thick, with its lowest 50% of atoms held and N and Ti outermost. In rev-vdW-DF2 it had the lowest surface energy of 6 endings with the film's own formula, of 6 low-index faces that aren't polar, each in its smallest cell. In rev-vdW-DF2's tests of this slab with Cl, CO and an adatom, a finer k-mesh than the energies' moved an energy of adsorption by up to 0.03 eV (1.4%), a wider cell (where the site was the same) by 0.010 eV (0.5%), and more held layers by 0.12 eV (6.2%), where the percentages are of those energies' mean size. Its low work function can bring the program's warning of density in the vacuum, but 7.5 Å more vacuum moved the energies of NH₃, NH₂ and Br by under 0.001 eV (0.1% of their binding). Vibrations are taken on a rigid slab, so by the reduced mass the stretch of a bond to one of its N, other than H's, can be a quarter or more too low.", "method": "Plane-wave PAW DFT in our DFT code. rev-vdW-DF2 made the structures and vibrations, from starts that learned potentials proposed, and r²SCAN+rVV10, optB88-vdW and RPBE are single points on those structures. optB88-vdW is close kin to rev-vdW-DF2, so their agreement shows little, and RPBE has no dispersion, so it binds large fragments too weakly. A star marks what is adsorbed. Each fragment is alone in its cell on a clean face, where a film that grows is crowded and rough. Energies are electronic, with no zero-point energy unless they say so. The slab is Ti48N48, with its lowest 48 atoms held, in a cell of 1.07 nm² by 25 Å, with a dipole correction. Its k-mesh is 2×2 shifted for structures and 3×3 for energies, which are extrapolated from a Gaussian smearing of 0.2 eV. Each energy had a search for lower electronic states. rev-vdW-DF2's also tested for a magnet, and the other methods have spin only where it found one. Wavenumbers are with the slab held still, so by the reduced mass the stretch of a bond to one of its atoms is too low, by up to about half where that atom is much the lighter. Reactants and products are each at their lowest found, and apart, from runs that aren't among those timed here. Atoms count as bonded within 1.22 times the sum of their covalent radii plus 0.1 Å, and hollows of different stacking aren't told apart.", "search": "The learned potential PET-MAD began 18 scans and 40 guesses with the bonds half made, and refined the lowest, which it also tried at 24 other places. Another learned potential climbed from 32 copies of the lowest tops. DFT tried 4 of the lowest paths, and a lower one may exist. Moves between sites and conformers are taken to be faster than the step. One calculator jumped between all these structures, which is the likely cause of any warning on its trajectory's energy.", "known_errors": ["Against 15 barriers of small molecules on Ru, Rh, Ir and NiAl, derived from measurements (three are those of functionals that match molecular beams, one of them RPBE), the mean absolute error was 0.41 eV (46% of the mean size) in rev-vdW-DF2, 0.50 (55%) in r²SCAN+rVV10, 0.35 (39%) in optB88-vdW and 0.16 (18%) in RPBE. On average rev-vdW-DF2 put the 7 from the gas 0.56 eV (77%) too low, the 5 splittings on the surface 0.29 eV (31%) too low and the 3 recombinations 0.28 eV (22%) too high. In rev-vdW-DF2, 29 differences between them of over 0.2 eV (0.87 on average) were 58% off, and 86% had the right sign. So rev-vdW-DF2 missed our pass mark (0.2 eV and 25%, with differences under 50% off and 85% right in sign). RPBE met it. Trends between faces are barely tested. No measured case had a halogen, a precursor or a large ligand, or was on Mo or a silicide.", "In all 26 whole reactions that were checked against tabulated enthalpies (of metal halides, carbonyls and RuO₄), all four methods put the way from the gaseous precursor to the film too far uphill, by a mean 1.6 to 1.9 eV a molecule (47% to 57% of the mean size). Their spread doesn't show this error, and how it's shared among the steps is unknown.", "A random 162 steps were searched again on PET-MAD alone, about three times as hard and from another seed. In rev-vdW-DF2 its top was over 0.1 eV lower (about 14% of a typical barrier) in 24, and that much higher in 11. Only 10 of the lower ones were converged saddles that lead to the products, and those were at most 0.5 eV lower.", "As a test of the program alone, VASP made r²SCAN+rVV10 single points on the same structures for 1099 steps of smaller fragments without spin. Its barriers differed from our DFT code's by a mean 0.004 eV (0.6% of their mean size), and by at most 0.03."], "outcome": "The top is a saddle that was converged on DFT's forces, with a negative curvature along its mode. DFT relaxations from its two sides gave the structures before and after it. Those could stop at 0.05 eV/Å, so either may be a shelf and no true minimum.", "top_above_the_reactants_eV": {"rev-vdW-DF2": 0.63, "r²SCAN+rVV10": 0.66, "optB88-vdW": 0.6, "RPBE": 0.51, "range": "0.15 eV, 25% of their mean size (0.06 eV without RPBE)"}, "reaction_energy_eV": {"rev-vdW-DF2": -0.04, "r²SCAN+rVV10": -0.06, "optB88-vdW": -0.04, "RPBE": 0.06, "range": "0.12 eV, of values near zero (0.02 eV without RPBE)", "signs": "differ, but only by RPBE's"}, "rates": {"about": "By transition-state theory, at kT/h over the highest in free energy of the top and the two sides, with no tunnelling, diffusion or count of equivalent paths. Where two fragments meet, a constant is per site, and is to be multiplied by both coverages. The adsorbate's atoms vibrate harmonically on a rigid slab, with imaginary modes and those under 50 cm⁻¹ raised to that, which understates the entropy of what is loosely bound.", "°C": [200, 300, 400], "forward": {"rev-vdW-DF2_zero_point_change_to_the_top_eV": -0.06, "rev-vdW-DF2_prefactor_over_the_top_at_300_°C_per_s": "5.2e+13", "log10_rate_constant_per_s": {"rev-vdW-DF2": [7.6, 8.7, 9.5], "r²SCAN+rVV10": [7.2, 8.4, 9.3], "optB88-vdW": [7.9, 9.0, 9.7], "RPBE": [8.8, 9.7, 10.4], "range": [1.6, 1.3, 1.1], "range_without_RPBE": [0.7, 0.6, 0.4]}}, "backward": {"rev-vdW-DF2_zero_point_change_to_the_top_eV": -0.05, "rev-vdW-DF2_prefactor_over_the_top_at_300_°C_per_s": "1.8e+13", "log10_rate_constant_per_s": {"rev-vdW-DF2": [6.7, 7.9, 8.7], "r²SCAN+rVV10": [6.1, 7.4, 8.3], "optB88-vdW": [6.9, 8.1, 8.9], "RPBE": [8.9, 9.7, 10.3], "range": [2.8, 2.3, 2.0], "range_without_RPBE": [0.8, 0.7, 0.6]}}}, "in_rev-vdW-DF2": {"apart": {"Ti(HN(CH3)2)(N(CH3)2)(NH2)*": "Ti to 1 N and 4 Ti; N to 1 Ti (×2)", "Ti(N(CH3)2)(NH2)*": "Ti to 1 N and 4 Ti; N to 1 Ti (×2)", "HN(CH3)2*": "N to 1 Ti"}, "along_the_path": {"before": {"eV_against_the_top_on_the_structures_mesh": -0.46, "parting_Ti1–N6_Å": 2.34, "bonded": "Ti to 1 N and 4 Ti; N to 1 Ti (×2)"}, "top": {"eV_against_the_top_on_the_structures_mesh": 0.0, "parting_Ti1–N6_Å": 3.54, "bonded": "Ti to 1 N and 4 Ti; N to 1 Ti (×2)"}, "after": {"eV_against_the_top_on_the_structures_mesh": -0.18, "parting_Ti1–N6_Å": 3.29, "bonded": "Ti to 1 N and 4 Ti; N to 1 Ti (×3)"}}, "at_the_top": {"bonds_to_the_slab_Å": {"Ti1–N(s)": [1.87], "Ti1–Ti(s)": [2.87, 2.9, 2.92, 2.96], "N16–Ti(s)": [2.33], "N21–Ti(s)": [2.27]}, "own_bonds_Å": {"C2–N6": 1.46, "N6–C8": 1.46, "Ti1–N16": 2.07, "C12–N16": 1.46, "N16–C17": 1.47, "Ti1–N21": 2.04}, "bader_charge_e": -0.05, "bader_charges_e": {"Ti1": 1.29, "C2": 0.33, "N6": -0.97, "C8": 0.33, "C12": 0.31, "N16": -1.18, "C17": 0.31, "N21": -1.3}, "work_function_eV": {"clean": 3.17, "with_it": 2.54}, "d_band_centre_of_the_bonded_atoms_when_clean_eV": 0.79, "largest_move_of_a_slab_atom_Å": 0.15, "wavenumbers_cm-1": "51i 48 54 68 76 88 107 115 119 137 156 177 233 234 255 268 278 282 295 367 384 395 419 498 536 563 588 756 909 921 993 1028 1058 1061 1105 1112 1124 1141 1205 1224 1366 1375 1390 1405 1407 1413 1424 1434 1437 1442 1448 1450 1457 1463 2801 2808 2847 2853 2859 2872 2902 2943 2991 3007 3016 3022 3348 3384 3434", "structure_Å": "Ti1 0.00 0.00 1.84; C2 1.08 4.09 3.11; H3 0.76 4.77 2.30; H4 1.37 4.74 3.97; H5 1.97 3.54 2.77; N6 -0.01 3.17 3.41; H7 0.27 2.55 4.18; C8 -1.23 3.89 3.78; H9 -1.08 4.64 4.58; H10 -2.00 3.18 4.10; H11 -1.61 4.42 2.89; C12 -2.83 0.59 2.88; H13 -2.57 1.58 2.47; H14 -2.73 0.61 3.98; H15 -3.90 0.39 2.66; N16 -1.97 -0.45 2.28; C17 -2.32 -1.73 2.89; H18 -3.38 -2.01 2.66; H19 -1.66 -2.53 2.52; H20 -2.24 -1.69 4.00; N21 1.98 0.33 2.23; H22 2.32 1.21 2.64; H23 2.56 -0.43 2.59; Ti(s) -2.11 -0.47 -0.04; Ti(s) -0.37 2.14 -0.09; Ti(s) 2.21 0.40 -0.03; Ti(s) 0.49 -2.19 -0.08; N(s) 0.04 -0.03 -0.03"}}, "run_times": ["a search for a fragment's poses with the learned potential PET-MAD (119 atoms): 654 s on 16 vCPUs (AMD EPYC).", "a search for a step's saddles with the learned potential PET-MAD (119 atoms): 1,296 s on 16 vCPUs (Intel Xeon).", "rev-vdW-DF2 search for a saddle and its ends in our DFT code, with the learned potential PET-MAD choosing the steps, 2 runs (119 atoms): 679 to 3,783 s each on 16 vCPUs (AMD EPYC, Intel Xeon).", "rev-vdW-DF2 relaxation of a slab in our DFT code (96 atoms): 72 s on 16 vCPUs (Intel Xeon).", "rev-vdW-DF2 single point on a slab in our DFT code, with a search for lower electronic states, 3 runs (96 to 119 atoms): 53 to 950 s each on 16 vCPUs (AMD EPYC, Intel Xeon).", "r²SCAN+rVV10 single point on a slab in our DFT code, with a search for lower electronic states, 2 runs (96 to 119 atoms): 141 to 189 s each on 16 vCPUs (AMD EPYC).", "optB88-vdW single point on a slab in our DFT code, with a search for lower electronic states, 2 runs (96 to 119 atoms): 53 to 62 s each on 16 vCPUs (AMD EPYC).", "RPBE single point on a slab in our DFT code, with a search for lower electronic states, 2 runs (96 to 119 atoms): 104 to 125 s each on 16 vCPUs (Intel Xeon).", "searches for saddles and their ends with a learned potential, and not DFT (119 atoms): 37 s on one shared H100.", "rev-vdW-DF2 force constants of an adsorbate by finite differences in our DFT code, 4 runs (119 atoms): 464 to 921 s each on 16 vCPUs (AMD EPYC)."]}